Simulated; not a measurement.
{"formula": "AlSiP3", "space_group": "Pnma", "property": "surface energy and band edges", "of": {"face": "(0 1 0)", "terminations": ["half a plane of P, with Al at 0.58 Å beneath it as cut", "half a plane of P, with SiP at 1.89 Å beneath it as cut"]}, "method": {"name": "r²SCAN on a slab", "program": "dft", "known_error": "In our r²SCAN tests on ten faces, ionisation energies were 0.8 eV too low on average and up to 1.7 (MgO and ZnO), and seven faces' affinities 0.4 eV off on average and up to 1.2; the surface energy is untested."}, "notes": ["The band edges given are the crystal's own.", "Broken Si–P and P–P bonds may be left dangling, and a face that rebonds can have a far lower energy and other band edges.", "The surface stress is rough: in our test on one face of a metal, it went from 0.8 to 1.9 N/m with the mesh and the thickness.", "The cut leaves half of one plane on each side, and a face that ends in a whole plane can have very different values.", "The cut breaks 11.1 Al–P (2.46 to 2.62 Å), 2.8 P–P (2.18 Å) and 2.8 Si–P (2.25 Å) bonds per nm², for the two new faces together.", "The slab's two sides differ, so its energy and stress are their means, and any pair of numbers is in the order of the terminations.", "The slab is bare and stoichiometric. A learned potential (PET-OMat) chose its cut and starting positions, from which r²SCAN relaxed it, with its middle held. A reconstruction may have been missed."], "caution": "Some of these results are doubtful; see the notes after them.", "values": {"mean_surface_energy_J_per_m2": 1.07, "ionisation_energy_eV": [5.11, 5.19], "electron_affinity_eV": [4.59, 4.67], "work_function_eV": [5.07, 5.15], "mean_tensile_surface_stress_averaged_over_directions_N_per_m": 1.7, "outer_atoms_move_out_from_slab_middle_A": [{"P": 0.12}, {"P": -0.49}]}, "structure": {"cell": {"a": 5.886, "b": 9.886, "c": 6.114}, "sites": [["Al", "4a", 0, 0, 0], ["Si", "4c", 0.0001, 0.25, 0.4378], ["P", "4c", 0.1136, 0.25, 0.0878], ["P", "8d", 0.1101, 0.0588, 0.6068]], "relaxed_in": "r²SCAN", "starting_structure": "a measured one from the Crystallography Open Database", "slab": {"atoms": 120, "thickness_A": 29.7, "surface_cell": {"a": 6.11, "b": 11.77, "gamma": 90.0}}}, "ground_state": {"method": "r²SCAN", "program": "dft", "energy_above_hull_meV_per_atom": 12, "magnetic_order": "none"}, "notes_on_the_results": {"notes": ["Relaxing forms new P–P bonds of 2.22 Å in place of severed ones.", "It moves P atoms by up to 1.5 Å, so the values are of a face that has rearranged, and may no longer end as it was cut.", "The slab has no gap, because its faces have states of their own or charge passes between them. Moments or a larger reconstruction could open a gap and lower the energy.", "A calculation of the band edges in HSE06 failed.", "The remaining notes are on the crystal's structure and ground state.", "At its size, the gap in r²SCAN is typically 20 to 40% too narrow, by our tests, and can be under half the real one."]}, "run_times": {"this_property": ["The learned potential PET-OMat, first guess at the structure, which DFT may not use (20 atoms): 9 s on 4 vCPUs (AMD EPYC).", "The learned potential PET-OMat, screening and relaxations of candidate slabs, 3 runs (at most 128 atoms): from 2.2 min (1 face) to 7.0 min (12 faces) on 16 vCPUs (AMD EPYC), summing to 12 min.", "r²SCAN relaxation in a fixed cell, 2 runs (40 atoms, 12 k-points, cell with vacuum): 99 s (6 steps) and 4.9 min (5 steps) on 4 vCPUs.", "r²SCAN relaxation in a fixed cell, 5 runs (cell with vacuum): from 33 s (60 atoms, 12 k-points, 6 steps) to 5.8 min (120 atoms, 24 k-points, 8 steps) on 16 vCPUs (AMD EPYC), summing to 11 min.", "r²SCAN single point, 7 runs: from 12 s (20 atoms, 100 k-points) to 68 s (40 atoms, 15 k-points, cell with vacuum) on 4 vCPUs, summing to 4.0 min.", "r²SCAN single point, 12 runs: from 12 s (40 atoms, 60 k-points) to 5.3 min (120 atoms, 45 k-points, cell with vacuum) on 16 vCPUs (AMD EPYC), summing to 20 min.", "r²SCAN single point with band energies, 2 runs (60 atoms, 15 k-points, cell with vacuum): 45 s (bands at 14 k-points) and 48 s (bands at 18 k-points) on 16 vCPUs (AMD EPYC).", "r²SCAN single point with band energies (20 atoms, 75 k-points, bands at 1 k-point): 10 s on 4 vCPUs (AMD EPYC).", "HSE06 single point with band energies (20 atoms, 75 k-points, bands at 6 k-points): 34 s on 16 vCPUs (AMD EPYC).", "HSE06 single point, 2 runs (40 atoms, 6 k-points, cell with vacuum): 4.2 to 5.0 min each on 16 vCPUs (AMD EPYC).", "HSE06 single point, unfinished (80 atoms, 8 k-points, cell with vacuum): 5.3 h on 16 vCPUs (AMD EPYC).", "Together these used 99 vCPU-hours.", "These runs were for 4 cuts of its faces together."]}}